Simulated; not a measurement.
{"formula": "TlZnSbCl6", "space_group": "P312", "property": "relaxed structure and formation energy", "method": {"name": "r²SCAN+rVV10", "program": "our DFT code"}, "notes": ["A learned potential took the relaxation's first steps, and DFT finished it. No distortion of lower symmetry was looked for, except any that an order of spins or orbitals brings, so the crystal may be unstable against one.", "The values with spin–orbit coupling rest on a further run, with no atom moved. All the others leave it out. In our tests on six compounds, our DFT code and VASP differed by 0.01 eV per atom on average in the coupling's effect on the formation energy.", "The hull is built from a list of measured and predicted phases of these elements, in the same method. Most of those were relaxed by a learned potential and then loosely by DFT, which in a few left the potential's cell as it was.", "Without spin–orbit coupling, which lowers free atoms of Tl, Pb, Bi and Po, the cohesive energy is too high.", "Our list of phases has no other structure of this formula, so none was compared.", "Without spin–orbit coupling, the gap in r²SCAN+rVV10 of a halide of Tl or Pb is typically about 10% too narrow.", "With spin–orbit coupling a gap in r²SCAN+rVV10 is usually too narrow, so it needn't be nearer the real one than the gap without."], "structure": {"cell": {"a": 6.657, "c": 6.818}, "sites": [["Tl", "1a", 0, 0, 0], ["Zn", "1d", "1/3", "2/3", 0.5], ["Sb", "1f", "2/3", "1/3", 0.5], ["Cl", "6l", 0.0225, 0.3821, 0.2858]], "relaxed_in": "r²SCAN+rVV10", "before_relaxation": {"source": "a calculated one from the Alexandria database", "space_group": "P312", "cell": {"a": 6.761, "c": 7.092}, "sites": [["Tl", "1a", 0, 0, 0], ["Zn", "1d", "1/3", "2/3", 0.5], ["Sb", "1f", "2/3", "1/3", 0.5], ["Cl", "6l", 0.0204, 0.3812, 0.2932]]}}, "values": {"formation_energy_eV_per_atom": -1.184, "energy_above_hull_meV_per_atom": 61, "cohesive_energy_eV_per_atom": 2.82, "band_gap_eV": 3.29, "gap_is_direct": false, "least_direct_gap_eV": 3.33, "density_g_per_cm3": 3.83, "volume_Å3_per_atom": 29.07, "magnetic_order": "none", "formation_energy_with_spin_orbit_eV_per_atom": -1.158, "band_gap_with_spin_orbit_eV": 3.04, "least_direct_gap_with_spin_orbit_eV": 3.21, "dimensions_of_bonding": 3, "is_polar": false, "nearest_neighbours_Å": {"Zn–Cl": 2.47, "Sb–Cl": 2.66, "Tl–Cl": 3.15}, "neighbours": {"Tl": "6 Cl at 3.15 Å [TlCl₆ octahedron, angles 86 to 98°]", "Zn": "6 Cl at 2.47 Å [ZnCl₆ octahedron, angles 87 to 97°]", "Sb": "6 Cl at 2.66 Å [SbCl₆ octahedron, angles 79 to 97°]", "Cl": "1 Zn at 2.47 Å, 1 Sb at 2.66 Å (Zn–Cl–Sb 97°) and 1 Tl at 3.15 Å"}, "shortest_distances_of_other_pairs_Å": {"Zn–Sb": 3.84}, "lowest_mixture_of_other_formulas": [{"formula": "SbCl3", "space_group": "Pnma", "share_of_atoms": 0.444, "formation_energy_eV_per_atom": -1.099, "structure_is_from": "the Materials Project"}, {"formula": "Tl2ZnCl4", "space_group": "P2_1/m", "share_of_atoms": 0.389, "formation_energy_eV_per_atom": -1.335, "structure_is_by_analogy": true}, {"formula": "ZnCl2", "space_group": "P4_2/nmc", "share_of_atoms": 0.167, "formation_energy_eV_per_atom": -1.424, "structure_is_from": "the Materials Project"}], "energy_above_that_mixture_meV_per_atom": 61}, "notes_on_the_results": {"notes": ["Through its 6 Cl, Tl shares corners with 6 Zn and 6 Sb. Through its 6 Cl, Zn shares edges with 3 Sb, and corners with 6 Tl. Through its 6 Cl, Sb shares edges with 3 Zn, and corners with 6 Tl.", "The formation energy is relative to hcp Tl, hcp Zn, rhombohedral Sb and Cl₂ molecules.", "No moments survive from a start with parallel spins.", "The band gap is indirect, from Γ to a point near k = (0.67, −0.33, 0.11). The least direct gap lies at Γ. Here k is in the reciprocal axes of the conventional cell."], "on_the_method": {"known_error": "On compounds with a large volume per atom in our tests, it missed measured formation enthalpies by 0.06 eV per atom and volumes by 1.7% on average. Its competing phases and elements may have used any of our builds. Put on one zero, their energies agreed within 0.13 meV per atom in nine of ten, but about one magnetic run in fifty ended in another state."}}, "run_times": {"relaxation_and_ground_state": ["The learned potential PET-MAD, first guess at the structure, which DFT may not use (9 atoms): 16 s on 4 vCPUs (Intel Xeon).", "Our DFT code, r²SCAN+rVV10 single point, 2 runs (9 atoms): 10 s (3×3×3 k-mesh) and 20 s (4×4×4 k-mesh, spin-polarised) on 4 vCPUs (Intel Xeon).", "Our DFT code, r²SCAN+rVV10 relaxation (9 atoms, 4×4×4 k-mesh, 8 steps): 34 s on 4 vCPUs (Intel Xeon).", "Our DFT code, r²SCAN+rVV10 relaxation (9 atoms, 192 k-points, 2 steps): 9 s on 16 vCPUs (Intel Xeon).", "Our DFT code, r²SCAN+rVV10 single point with band energies, 2 runs (9 atoms, 4×4×4 k-mesh): 21 s (bands at 26 k-points) and 29 s (bands at 55 k-points) on 4 vCPUs (Intel Xeon).", "Our DFT code, r²SCAN+rVV10+SOC single point with band energies, 2 runs (9 atoms, 3×3×3 k-mesh): 10 s (bands at 10 k-points) and 10 s (with a search for the band edges over many further k-points) on 16 vCPUs (Intel Xeon).", "Together these used 16 vCPU-minutes."]}}